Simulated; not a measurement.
{"formula": "Lu5Si3B", "space_group": "P6_3/mcm", "property": "electron–phonon coupling and superconductivity", "method": {"name": "An attempt at harmonic phonons and their coupling to the electrons by linear response in r²SCAN, without spin–orbit coupling", "program": "dft", "known_error": "In our tests, several metals that have been made had an imaginary phonon in PBEsol, and of the 48 that didn't, three had one in r²SCAN."}, "values": {"electron_phonon_coupling_lambda": null, "superconducting_temperature_K": null}, "structure": {"cell": {"a": 8.277, "c": 6.133}, "sites": [["Lu", "4d", "1/3", "2/3", 0], ["Lu", "6g", 0.2385, 0, 0.25], ["Si", "6g", 0.5999, 0, 0.25], ["B", "2b", 0, 0, 0]], "relaxed_in": "r²SCAN", "starting_structure": "a calculated one from the Materials Project"}, "ground_state": {"method": "r²SCAN", "program": "dft", "energy_above_hull_meV_per_atom": 157, "magnetic_order": "none"}, "notes_on_the_results": {"notes": ["No value is given. In r²SCAN it has an imaginary harmonic phonon, of 2.4i meV at Γ. The crystal may distort, or be held by its atoms' own motion, or the functional may be wrong. A mode this small can also come from too few k-points. Over the two modes of that frequency, Si has 56% of the atoms' mean square displacement and Lu 44%. That displacement is 58% along c and 42% in the plane of a and b. Of the mean square motion between Si and its nearest neighbours (Lu), 2% is along the bonds and the rest across them. The interpolated phonons have a larger imaginary one, of 2.9i meV, which may be a real instability or the interpolation's fault."]}, "run_times": {"this_property": ["r²SCAN single point, 2 runs (18 atoms): 10 s (36 k-points) and 59 s (288 k-points) on 4 vCPUs (Intel Xeon).", "r²SCAN relaxation (18 atoms, 150 k-points, 2 steps): 7 s on 16 vCPUs (Intel Xeon).", "r²SCAN DFPT electron–phonon coupling with its ground state, Boltzmann resistivity and Eliashberg equations, completed despite an imaginary phonon (18 atoms, 6×6×6 k-mesh, 2×2×2 q-mesh, 14×14×14 fine k- and q-mesh): 25 min on 60 vCPUs (AMD EPYC).", "Together these used 25 vCPU-hours."]}}